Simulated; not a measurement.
{"formula": "K2(N3)I", "space_group": "P4/mbm", "property": "relaxed structure and formation energy", "method": {"name": "r²SCAN", "program": "dft", "known_error": "On compounds other than oxides and halides in our tests, it missed measured formation enthalpies by 0.06 eV per atom and volumes by 1.6% on average. Its competing phases and elements may have used any of our builds. Put on one zero, their energies agreed within 0.13 meV per atom in nine of ten, but about one magnetic run in fifty ended in another state."}, "notes": ["A learned potential took the relaxation's first steps, and DFT finished it. No distortion of lower symmetry was looked for, except any that an order of spins or orbitals brings, so the crystal may be unstable against one.", "The values with spin–orbit coupling rest on a further run, with no atom moved. All the others leave it out.", "The hull is built from a list of measured and predicted phases of these elements, in the same method. Most of those were relaxed by a learned potential and then loosely by DFT, which in a few left the potential's cell as it was.", "A label such as N1 counts that element's sites, in the structure's order.", "The formation energy is relative to bcc K, N₂ molecules and solid I₂.", "Our list of phases has no other structure of this formula, so none was compared.", "r²SCAN makes azides too stable beside N₂. In our tests without dispersion, 11 metal azides all came out below their measured formation enthalpies (Gray and Waddington, 1956, Proc. R. Soc. Lond. A 235, 106), by 0.5 to 1.1 eV for each N₃ group. So an azide can seem stable though the real one would release energy by giving off N₂.", "The gap in r²SCAN is typically 20 to 30% too narrow, by our tests.", "With spin–orbit coupling a gap in r²SCAN is usually too narrow, so it needn't be nearer the real one than the gap without."], "structure": {"cell": {"a": 6.077, "c": 7.712}, "sites": [["K", "4e", 0, 0, 0.2661], ["N", "2c", 0, 0.5, 0.5], ["N", "4h", 0.1368, 0.6368, 0.5], ["I", "2d", 0, 0.5, 0]], "relaxed_in": "r²SCAN", "before_relaxation": {"source": "a calculated one, made by putting other elements into a structure from the Materials Project or the Crystallography Open Database and relaxing it with the learned potential PET-OMat", "space_group": "P4/mbm", "cell": {"a": 6.17, "c": 7.791}, "sites": [["K", "4e", 0, 0, 0.2677], ["N", "2c", 0, 0.5, 0.5], ["N", "4h", 0.1362, 0.6362, 0.5], ["I", "2d", 0, 0.5, 0]]}}, "values": {"formation_energy_eV_per_atom": -0.689, "energy_above_hull_meV_per_atom": 8, "cohesive_energy_eV_per_atom": 3.58, "band_gap_eV": 4.59, "gap_is_direct": false, "least_direct_gap_eV": 4.68, "density_g_per_cm3": 2.88, "volume_Å3_per_atom": 23.74, "magnetic_order": "none", "formation_energy_with_spin_orbit_eV_per_atom": -0.684, "band_gap_with_spin_orbit_eV": 4.46, "least_direct_gap_with_spin_orbit_eV": 4.46, "dimensions_of_bonding": 3, "is_polar": false, "nearest_neighbours_Å": {"N–N": 1.18, "K–N": 2.97, "K–I": 3.67}, "neighbours": {"K": "4 N at 2.97 Å, 1 K at 3.61 Å and 4 I at 3.67 Å [4 more N at 3.53 Å]", "N1": "2 N at 1.18 Å (180° apart)", "N2": "1 N at 1.18 Å and 4 K at 2.97 Å", "I": "8 K at 3.67 Å"}, "lowest_mixture_of_other_formulas": [{"formula": "KN3", "space_group": "I4/mcm", "share_of_atoms": 0.667, "formation_energy_eV_per_atom": -0.191, "structure_is_from": "the Materials Project"}, {"formula": "KI", "space_group": "Fm-3m", "share_of_atoms": 0.333, "formation_energy_eV_per_atom": -1.71, "structure_is_from": "the Materials Project"}], "energy_above_that_mixture_meV_per_atom": 8}, "notes_on_the_results": {"notes": ["The relaxed crystal is itself among the listed phases, one built by analogy with a form of Rb₂N₃I.", "No moments survive from a start with parallel spins.", "The band gap is indirect, from A to Z. The least direct gap lies at Z."]}, "run_times": {"relaxation_and_ground_state": ["r²SCAN single point, 3 runs (12 atoms): from 5 s (36 k-points) to 15 s (36 k-points, spin-polarised) on 4 vCPUs (Intel Xeon), summing to 33 s.", "r²SCAN relaxation (12 atoms, 36 k-points, 4 steps): 11 s on 4 vCPUs (Intel Xeon).", "r²SCAN single point with band energies, 2 runs (12 atoms, 36 k-points): 14 s (bands at 32 k-points) and 21 s (bands at 43 k-points) on 4 vCPUs (Intel Xeon).", "r²SCAN+SOC single point with band energies, 2 runs (12 atoms, 36 k-points): 14 s (bands at 11 k-points) and 17 s (with a search for the band edges over many further k-points) on 16 vCPUs (Intel Xeon).", "Together these used 14 vCPU-minutes."]}}